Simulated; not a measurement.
{"material": "amorphous Si₉₅P₅ oxide", "family": "silicate glasses and oxynitrides", "design": {"base": "Si", "second": "P", "second_percent": 5, "third": null, "third_percent": 0, "fourth": null, "fourth_percent": 0, "nitrogen": 0}, "nominal_atomic_percent": {"O": 66.94, "P": 1.65, "Si": 31.4}, "method": "One cell of this glass, which learned potentials quenched from the melt and DFT then relaxed. One cell's values scatter about the glass's. Springs kept the hot anions from pairing. So fast a quench leaves more disorder than a real glass has, and the composition may really crystallise or unmix. VASP then calculated the cells in r²SCAN+rVV10 at one k-point, without spin. A cell counts as relaxed if no force is over 0.15 eV/Å. A learned potential proposes how the ions follow a strain or a field, and directions in which it slides are pinned. That can leave one cell's modulus a fifth too high. The moduli are Voigt's averages, an upper bound. Neighbours are counted within 1.32 times the cation's usual distance to its three nearest anions, and their means are over the cations. The mean bond length averages each kind of bond's median. The formation energy is from the elements' crystals and molecules, whose runs had their own cutoff and k-meshes, with no correction. The electrons' responses are plain r²SCAN's. The spectrum is of independent electrons on a finer mesh, with the empty bands raised by HSE06's shift. Tauc's line is fitted where α is 30,000 to 200,000 per cm, and no gap is given where it ends well below the cells' lowest transitions. The index is at 633 nm, from ε∞ in a finite field, with that spectrum's dispersion.", "check_against_measurements": {"summary": "Against measurements on dense films and bulk glasses of oxides and oxynitrides, this method's mean error, and its root-mean-square error in a change, were: density 1% low and 5% (45 cases); Young's modulus 18% low and 21% (29 cases); index 1% high and 3% (34 cases); dielectric constant κ 3% low and 37% (76 cases); Tauc gap 13% low and 23% (31 cases, and 1 with no value). Over amorphous materials of all sorts, they were 1% high and 2% for 50 bond lengths, and 1% high and 13% for 53 coordination numbers. No formation energy or thermal conductivity was compared.", "properties": {"density": {"bar": "met", "least_change_taken_as_resolved": "12%"}, "Young's modulus": {"bar": "missed, with an error in a change of 21% (23% among films), against a bar of 11% and 64% for predicting no change", "least_change_taken_as_resolved": "26%"}, "refractive index": {"bar": "missed, with an error in a change of 4.1% among films, against a bar of 3.5% and 19% for predicting no change", "least_change_taken_as_resolved": "7%"}, "dielectric constant κ": {"bar": "missed, with an error in a change of 37% (45% among films), against a bar of 15% and 90% for predicting no change", "least_change_taken_as_resolved": "57%"}, "Tauc gap": {"bar": "missed, with an error in a change of 23%, against a bar of 9% and 39% for predicting no change", "least_change_taken_as_resolved": "26%"}, "mean bond length": {"bar": "missed, with an error in a change of 2.7% among films, against a bar of 2% and 22% for predicting no change", "least_change_taken_as_resolved": "4%"}, "mean coordination number": {"bar": "missed, with an error in a change of 13% (15% among films), against a bar of 10% and 69% for predicting no change", "least_change_taken_as_resolved": "17%"}}}, "atoms_in_the_cell": {"O": 67, "P": 2, "Si": 31}, "density_g_per_cm3": 2.33, "youngs_modulus_gpa": 68.581, "mean_coordination": 3.97, "mean_bond_length_angstrom": 1.615, "formation_energy_ev_per_atom": -2.911, "static_dielectric_constant": 4.122, "refractive_index": 1.486, "tauc_gap_ev": 6.776, "bulk_modulus_gpa": 43.079, "shear_modulus_gpa": 27.773, "electronic_dielectric_constant": 2.185, "hse06_gap_between_levels_at_gamma_ev": 6.531, "failures": [], "structure_from_the_learned_potential": {"cubic_cell_side_angstrom": 11.299, "positions_angstrom": {"O": [[5.702, 2.137, 1.796], [0.727, 4.953, 4.805], [7.42, 10.482, 6.622], [6.694, 6.177, 10.173], [3.758, 7.736, 3.66], [8.369, 6.042, 1.042], [6.476, 1.865, 9.586], [4.017, 4.176, 10.427], [11.109, 0.442, 0.586], [5.256, 0.071, 5.297], [10.571, 10.252, 2.661], [8.628, 8.302, 2.25], [5.968, 4.888, 0.848], [1.856, 3.45, 0.392], [11.203, 9.468, 10.58], [4.191, 6.69, 10.949], [0.723, 9.279, 6.899], [2.148, 10.774, 11.017], [9.459, 1.331, 2.476], [3.405, 1.643, 10.436], [3.49, 5.131, 1.573], [8.195, 6.506, 8.138], [10.265, 3.683, 3.394], [6.593, 8.967, 0.556], [10.92, 8.372, 4.635], [3.366, 8.641, 1.116], [7.386, 0.31, 0.133], [10.286, 7.208, 6.866], [6.112, 8.06, 8.607], [1.832, 3.271, 9.101], [6.26, 7.709, 3.054], [5.737, 8.864, 5.31], [8.989, 1.77, 10.175], [4.812, 10.987, 0.316], [10.602, 3.957, 9.665], [0.236, 0.471, 9.391], [2.407, 3.224, 2.977], [5.787, 4.012, 3.664], [3.845, 10.225, 3.228], [7.838, 3.409, 2.325], [4.95, 10.02, 7.574], [3.032, 1.15, 4.285], [6.732, 10.374, 2.414], [1.204, 0.519, 7.018], [0.721, 1.237, 2.881], [3.726, 8.845, 9.676], [1.632, 7.514, 10.709], [1.521, 8.924, 2.903], [0.903, 5.164, 2.188], [3.889, 7.525, 7.365], [0.676, 10.702, 4.722], [0.676, 4.842, 7.426], [2.986, 1.004, 1.646], [10.461, 7.219, 9.502], [8.107, 4.125, 10.601], [10.09, 6.23, 3.106], [9.839, 0.086, 7.341], [10.986, 2.432, 7.69], [9.016, 9.026, 8.2], [5.191, 6.37, 5.279], [2.971, 10.254, 5.737], [10.016, 3.288, 0.824], [5.61, 5.624, 7.738], [7.926, 11.116, 9.136], [10.658, 7.373, 0.802], [3.131, 5.148, 6.421], [1.449, 7.015, 6.051]], "P": [[7.579, 1.036, 10.041], [6.305, 3.226, 2.561]], "Si": [[7.345, 5.319, 0.041], [5.873, 10.19, 6.238], [2.786, 3.125, 10.387], [8.553, 10.499, 7.777], [6.292, 10.594, 0.816], [3.119, 8.865, 2.697], [10.797, 0.476, 2.158], [11.171, 0.849, 7.874], [2.156, 4.253, 1.773], [9.457, 6.981, 1.808], [11.165, 5.039, 3.428], [0.035, 7.869, 10.72], [4.43, 6.125, 6.696], [3.818, 11.088, 4.611], [9.404, 2.927, 2.274], [6.646, 6.539, 8.615], [0.389, 3.655, 8.479], [3.383, 0.439, 0.203], [0.556, 10.928, 10.715], [0.169, 7.968, 6.113], [4.444, 5.233, 0.274], [1.435, 10.52, 6.13], [5.244, 7.668, 4.329], [7.083, 8.767, 2.138], [9.47, 3.287, 10.601], [9.479, 7.486, 8.227], [2.285, 1.627, 2.941], [4.617, 8.625, 8.331], [1.528, 5.413, 6.163], [3.193, 7.961, 10.944], [0.256, 9.527, 3.704]]}}, "structure_relaxed_by_dft": {"cubic_cell_side_angstrom": 11.262, "positions_angstrom": {"O": [[5.849, 2.024, 1.688], [0.744, 4.941, 4.812], [7.452, 10.362, 6.524], [6.704, 6.223, 10.175], [3.732, 7.673, 3.64], [8.326, 6.017, 1.096], [6.408, 1.964, 9.796], [4.008, 4.137, 10.381], [11.04, 0.489, 0.551], [5.293, 0.053, 5.216], [10.547, 10.222, 2.619], [8.615, 8.281, 2.276], [5.932, 4.87, 0.839], [1.845, 3.422, 0.386], [11.147, 9.434, 10.595], [4.18, 6.657, 10.823], [0.74, 9.295, 6.876], [2.127, 10.72, 11.044], [9.404, 1.321, 2.49], [3.373, 1.603, 10.368], [3.441, 5.166, 1.526], [8.161, 6.517, 8.109], [10.241, 3.65, 3.445], [6.565, 8.869, 0.55], [10.903, 8.358, 4.609], [3.392, 8.577, 1.088], [7.427, 0.165, 0.055], [10.22, 7.287, 6.861], [6.082, 8.061, 8.582], [1.822, 3.255, 9.053], [6.24, 7.627, 3.035], [5.709, 8.79, 5.277], [8.953, 1.77, 10.171], [4.811, 10.921, 0.287], [10.583, 3.942, 9.685], [0.278, 0.436, 9.329], [2.41, 3.235, 2.967], [5.556, 3.862, 3.566], [3.844, 10.169, 3.184], [7.791, 3.438, 2.482], [4.963, 10.017, 7.516], [3.041, 1.142, 4.261], [6.704, 10.31, 2.392], [1.229, 0.57, 6.946], [0.733, 1.242, 2.835], [3.685, 8.846, 9.607], [1.62, 7.475, 10.664], [1.517, 8.882, 2.842], [0.867, 5.139, 2.182], [3.887, 7.519, 7.306], [0.716, 10.675, 4.668], [0.634, 4.859, 7.432], [3.046, 1.038, 1.642], [10.415, 7.189, 9.494], [8.082, 4.142, 10.571], [10.044, 6.202, 3.151], [9.839, 0.064, 7.289], [10.922, 2.431, 7.683], [8.954, 9.056, 8.315], [5.176, 6.291, 5.262], [2.999, 10.213, 5.699], [9.936, 3.305, 0.882], [5.586, 5.608, 7.753], [7.773, 0.023, 8.923], [10.633, 7.318, 0.833], [3.111, 5.125, 6.444], [1.434, 7.008, 6.066]], "P": [[7.528, 1.075, 10.034], [6.264, 3.134, 2.535]], "Si": [[7.316, 5.321, 0.063], [5.886, 10.131, 6.169], [2.774, 3.092, 10.339], [8.521, 10.491, 7.733], [6.283, 10.506, 0.787], [3.118, 8.806, 2.661], [10.751, 0.491, 2.13], [11.158, 0.848, 7.824], [2.135, 4.252, 1.756], [9.43, 6.948, 1.845], [11.126, 5.015, 3.452], [0.027, 7.834, 10.711], [4.419, 6.091, 6.69], [3.837, 11.042, 4.561], [9.344, 2.921, 2.336], [6.621, 6.543, 8.61], [0.371, 3.651, 8.468], [3.386, 0.425, 0.203], [0.547, 10.892, 10.687], [0.171, 7.983, 6.102], [4.422, 5.221, 0.243], [1.467, 10.514, 6.084], [5.22, 7.586, 4.305], [7.059, 8.699, 2.135], [9.432, 3.287, 10.606], [9.428, 7.512, 8.24], [2.295, 1.638, 2.921], [4.596, 8.629, 8.275], [1.515, 5.407, 6.178], [3.183, 7.931, 10.87], [0.271, 9.5, 3.66]]}}, "run_times": ["melt and quench on the learned potential PET-MAD-S 1.6 (with VASP's single points, to correct its pressure), 5 runs (100 atoms): 3,804 to 7,170 s each on 4 vCPUs (AMD EPYC, Intel Xeon).", "r²SCAN+rVV10 relaxation in VASP, 6 runs (99 to 100 atoms): 264 to 518 s each on 16 vCPUs (AMD EPYC, Intel Xeon).", "r²SCAN response to a field in VASP, 4 runs (99 to 100 atoms): 648 to 1,640 s each on 16 vCPUs (AMD EPYC, Intel Xeon).", "r²SCAN response to a field in VASP (again, by damped steps, as the Born charges had missed their sum rule), 3 runs (99 to 100 atoms): 915 to 2,924 s each on 16 vCPUs (AMD EPYC, Intel Xeon).", "r²SCAN+rVV10 force constants in VASP, 4 runs (99 to 100 atoms): 518 to 717 s each on 16 vCPUs (AMD EPYC, Intel Xeon).", "r²SCAN+rVV10 elastic constants in VASP, 6 runs (99 to 100 atoms): 817 to 1,442 s each on 16 vCPUs (AMD EPYC).", "HSE06 levels in VASP, 4 runs (99 to 100 atoms): 117 to 160 s each on 16 vCPUs (AMD EPYC).", "r²SCAN optical spectrum in VASP, 4 runs (99 to 100 atoms): 417 to 1,061 s each on 16 vCPUs (AMD EPYC).", "melt and quench on the learned potential PET-MAD-S 1.6 (99 atoms): 6,777 s on 4 vCPUs (AMD EPYC)."]}